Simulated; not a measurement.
{"formula": "Li2SrNb2O7", "space_group": "I4/mmm", "property": "spin–orbit splittings at the band edges", "method": {"name": "r²SCAN with spin–orbit coupling", "program": "dft", "known_error": "In our tests on 11 semiconductors with no atom heavier than tellurium, r²SCAN's split-off energies were typically 5% under the measured ones (in Carrier and Wei, arXiv:cond-mat/0403409), while its gaps are usually too narrow, and its spin splittings have had only one test against measurement (Sakano et al., arXiv:1205.3005)."}, "notes": ["The bands, and so the gap, were made self-consistent with spin–orbit coupling, with no atom moved.", "The crystal has an inversion, which with time reversal keeps every level twofold, so no band's spins are split.", "Coordinates of k are in the reciprocal axes of the conventional cell.", "The remaining notes are on the crystal's structure and ground state.", "A measured crystal that otherwise matches it is reported with a distortion to a lower symmetry, which the calculated one lacks.", "The gap in r²SCAN is typically 20 to 30% too narrow, by our tests."], "structure": {"cell": {"a": 3.959, "c": 18.013}, "sites": [["Li", "4d", 0, 0.5, 0.25], ["Sr", "2a", 0, 0, 0], ["Nb", "4e", 0, 0, 0.3837], ["O", "2b", 0, 0, 0.5], ["O", "4e", 0, 0, 0.2801], ["O", "8g", 0, 0.5, 0.1058]], "relaxed_in": "r²SCAN", "starting_structure": "a calculated one from the Materials Project"}, "values": {"r²SCAN_gap_without_the_coupling_eV": 2.04, "r²SCAN_gap_with_the_coupling_eV": 2.04, "valence_top_at": "near k = (0.51, 0.49, 0)", "conduction_bottom_at": "Γ", "valence_spin_splitting_meV": 0, "valence_spin_splitting_coefficient_α_eV_Å": 0, "conduction_spin_splitting_meV": 0, "conduction_spin_splitting_coefficient_α_eV_Å": 0}, "ground_state": {"method": "r²SCAN", "program": "dft", "energy_above_hull_meV_per_atom": 11, "magnetic_order": "none"}, "notes_on_the_results": {"notes": ["Without the coupling, neither edge is a threefold level that lies clear of the other bands, so no split-off energy is given."]}, "run_times": {"this_property": ["r²SCAN+SOC single point with band energies (12 atoms, 64 k-points, with a search for the band edges over many further k-points): 7 s on 16 vCPUs (AMD EPYC)."]}}